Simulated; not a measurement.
{"formula": "Ti2GeSi", "space_group": "Amm2", "property": "electric field gradients and quadrupole couplings", "method": {"name": "r²SCAN", "program": "dft", "known_error": "In our tests on 74 crystals, 83 quadrupole couplings of various elements lay typically 10% from the measured ones, and within 25% four times in five, though small ones can be far off."}, "notes": ["The gradients are for atoms at rest. Vzz is the tensor's principal value of largest size. A coupling is the size of eQVzz/h, for the isotope's tabulated quadrupole moment Q (Stone, IAEA, INDC(NDS)-0833, 2021). A site's number counts its element's sites in the structure's order."], "caution": "Some of these results are doubtful; see the notes after them.", "structure": {"cell": {"a": 3.633, "b": 3.563, "c": 9.473}, "sites": [["Ti", "2a", 0, 0, 0], ["Ti", "2b", 0.5, 0, 0.2858], ["Ge", "2a", 0, 0, 0.7285], ["Si", "2b", 0.5, 0, 0.5533]], "relaxed_in": "r²SCAN", "starting_structure": "a calculated one from the Alexandria database"}, "values": {"sites": {"Ti1": {"Vzz_1e21_V_per_m2": -0.37, "asymmetry": 0.51, "Vzz_axis": "along c (towards a neighbouring Ge)", "isotope": "49Ti", "quadrupole_coupling_size_MHz": 2.19, "highest_NQR_line_MHz": 0.458}, "Ti2": {"Vzz_1e21_V_per_m2": -1.71, "asymmetry": 0.1, "Vzz_axis": "along c (towards a neighbouring Si)", "isotope": "49Ti", "quadrupole_coupling_size_MHz": 10.2, "highest_NQR_line_MHz": 2.18}, "Ge": {"Vzz_1e21_V_per_m2": -4.02, "asymmetry": 0.26, "isotope": "73Ge", "quadrupole_coupling_size_MHz": 19.0, "highest_NQR_line_MHz": 3.15}, "Si": {"Vzz_1e21_V_per_m2": -1.71, "asymmetry": 0.29}}}, "ground_state": {"method": "r²SCAN", "program": "dft", "energy_above_hull_meV_per_atom": 34, "magnetic_order": "none"}, "notes_on_the_results": {"notes": ["At Ge and Si, a coarser mesh of k-points may change the gradient by up to a quarter, or by 0.04 × 10²¹ V/m² where it is small."]}, "run_times": {"this_property": ["r²SCAN single point with electric field gradients, 2 runs (4 atoms): 12 s (6,912 k-points) and 26 s (16,416 k-points) on 16 vCPUs (AMD EPYC)."]}}